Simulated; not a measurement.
{"formula": "CoPd3O6", "space_group": "Cmmm", "property": "electric field gradients and quadrupole couplings", "method": {"name": "r²SCAN+U (U = 2.3 eV on Co)", "program": "dft", "known_error": "In our tests on 74 crystals, none a known magnet or with a U, 83 quadrupole couplings lay typically 10% from the measured ones, but small ones can be far off, and in four salts with nearly degenerate d orbitals Fe's Mössbauer splittings were mostly 1.6 to 3 times too large."}, "notes": ["The gradients are for atoms at rest. Vzz is the tensor's principal value of largest size. A coupling is the size of eQVzz/h, for the isotope's tabulated quadrupole moment Q (Stone, IAEA, INDC(NDS)-0833, 2021). A site's number counts its element's sites in the structure's order.", "The gradients are those of the magnetic state, whose order, uneven filling of the orbitals or slight distortion can give a site a gradient or an asymmetry that the structure's symmetry forbids. Where it makes a site's atoms differ, the largest is given. An NQR line leaves out the hyperfine field of that order, which would split it.", "The remaining notes are on the crystal's structure and ground state.", "In our tests on oxides, the gap in r²SCAN with a U missed measured ones by 0.5 eV on average, and was about as often too wide as too narrow.", "r²SCAN+U can choose the wrong magnetic order, or give one to a crystal that really has none."], "caution": "Some of these results are doubtful; see the notes after them.", "values": {"sites": {"Co": {"Vzz_1e21_V_per_m2": 8.87, "asymmetry": 0.06, "Vzz_axis": "along a", "isotope": "59Co", "quadrupole_coupling_size_MHz": 90.1, "highest_NQR_line_MHz": 19.3}, "Pd1": {"Vzz_1e21_V_per_m2": null}, "Pd2": {"Vzz_1e21_V_per_m2": null}, "O1": {"Vzz_1e21_V_per_m2": -12.6, "asymmetry": 0.54, "isotope": "17O", "quadrupole_coupling_size_MHz": 7.82, "highest_NQR_line_MHz": 2.23}, "O2": {"Vzz_1e21_V_per_m2": -10.1, "asymmetry": 0.18, "isotope": "17O", "quadrupole_coupling_size_MHz": 6.26, "highest_NQR_line_MHz": 1.87}}}, "structure": {"cell": {"a": 7.064, "b": 9.897, "c": 3.129}, "sites": [["Co", "2a", 0, 0, 0], ["Pd", "2b", 0.5, 0, 0], ["Pd", "4f", 0.25, 0.25, 0.5], ["O", "4j", 0, 0.1492, 0.5], ["O", "8p", 0.211, 0.3733, 0]], "relaxed_in": "r²SCAN+U (U = 2.3 eV on Co)", "starting_structure": "a calculated one from the Open Quantum Materials Database"}, "ground_state": {"method": "r²SCAN+U", "program": "dft", "energy_above_hull_meV_per_atom": 0, "magnetic_order": "antiferromagnetic"}, "notes_on_the_results": {"notes": ["In 10²¹ V/m², Vzz comes out as −3.25 (asymmetry 0.35) at Pd1 and −2.77 (asymmetry 0.58) at Pd2. That isn't given as a value, since it's what is left of large parts that cancel, on which our codes have disagreed.", "By Löwdin's projections, Co's d orbitals hold 7.20 electrons, and dxy + dx²−y² − (dxz + dyz)/2 − dz² is +0.13, with z along the axis of Vzz. These counts move charge from anions to cations, so they compare only between sites with like neighbours, and to about 0.03 electron. A positive imbalance makes Vzz more positive, but uneven p orbitals, which aren't counted, often outweigh it.", "The remaining notes are on the crystal's structure and ground state.", "The electrons with a U may settle in several states, and this is the lowest that a search found in this cell."]}, "run_times": {"this_property": ["r²SCAN+U single point with electric field gradients (20 atoms, 180 k-points, spin-polarised): 17 s on 16 vCPUs (AMD EPYC).", "r²SCAN+U single point (20 atoms, 180 k-points, spin-polarised): 20 s on 16 vCPUs (AMD EPYC).", "Together these used 9.9 vCPU-minutes."]}}